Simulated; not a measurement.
{"formula": "BaRhIrB2", "space_group": "I-4m2", "property": "electric field gradients and quadrupole couplings", "method": {"name": "r²SCAN", "program": "dft", "known_error": "These runs use's own PAW data, which differ from the ground state's."}, "notes": ["The gradients are for atoms at rest. Vzz is the tensor's principal value of largest size. A coupling is the size of eQVzz/h, for the isotope's tabulated quadrupole moment Q (Stone, IAEA, INDC(NDS)-0833, 2021).", "Spin–orbit coupling is left out, which can move the gradients at and beside Ir. In our tests it moved some heavy elements' by next to nothing, and Bi's in Bi₂Se₃ by over half."], "caution": "Some of these results are doubtful; see the notes after them.", "structure": {"cell": {"a": 3.925, "c": 11.448}, "sites": [["Ba", "2a", 0, 0, 0], ["Rh", "2c", 0, 0.5, 0.25], ["Ir", "2d", 0, 0.5, 0.75], ["B", "4e", 0, 0, 0.3169]], "relaxed_in": "r²SCAN", "starting_structure": "a calculated one from the Alexandria database"}, "values": {"sites": {"Ba": {"Vzz_1e21_V_per_m2": -20.7, "asymmetry": 0.0, "isotope": "137Ba", "quadrupole_coupling_size_MHz": 118, "highest_NQR_line_MHz": 59.2}, "Rh": {"Vzz_1e21_V_per_m2": 9.34, "asymmetry": 0.0}, "Ir": {"Vzz_1e21_V_per_m2": 32.7, "asymmetry": 0.0, "Vzz_axis": "along c", "isotope": "191Ir", "quadrupole_coupling_size_MHz": 644, "highest_NQR_line_MHz": 322}, "B": {"Vzz_1e21_V_per_m2": 1.14, "asymmetry": 0.37, "isotope": "11B", "quadrupole_coupling_size_MHz": 1.12, "highest_NQR_line_MHz": 0.571}}}, "ground_state": {"method": "r²SCAN", "program": "dft", "energy_above_hull_meV_per_atom": 0, "magnetic_order": "none"}, "notes_on_the_results": {"notes": ["By Löwdin's projections in the DFT code, Ir's d orbitals hold 7.82 electrons, and dxy + dx²−y² − (dxz + dyz)/2 − dz² is −0.32, with z along the axis of Vzz. These counts move charge from anions to cations, so they compare only between sites with like neighbours, and to about 0.03 electron. A positive imbalance makes Vzz more positive, but uneven p orbitals, which aren't counted, often outweigh it.", "The gradient at Ir is less sure than the known error says.", "At Ba, Rh and B, a coarser mesh of k-points may change the gradient by up to a quarter, or by 0.04 × 10²¹ V/m² where it is small."]}, "run_times": {"this_property": ["r²SCAN single point with electric field gradients (5 atoms, 4,608 k-points): 37 s on 4 vCPUs (Intel Xeon).", "r²SCAN single point with electric field gradients on a coarser k-mesh as a check (5 atoms, 2,048 k-points): 20 s on 4 vCPUs (Intel Xeon).", "r²SCAN single point (5 atoms, 972 k-points): 12 s on 4 vCPUs (AMD EPYC).", "Together these used 4.6 vCPU-minutes."]}}